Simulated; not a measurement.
{"title": "HBr breaking its H–Br bond, on bare Cu(100)", "sort": "an etchant's dissociation", "process": "chemical etching, by neutral molecules or atoms in a vacuum, with no ions, light or solvent", "equation": "the surface + HBr(g) → Br (on 4 Cu) + H (on 2 Cu)", "notation": "A star marks an atom that is bound to the rest of the solid, a dot a dangling bond, and (g) one molecule or atom in the gas.", "surface": "bare Cu(100).", "molecules": ["HBr, hydrogen bromide"], "series": [{"series": "A molecule breaks one of its bonds on a bare surface (the surface: bare Cu(100))", "what_changes": "the etchant", "here": "HBr"}, {"series": "A molecule breaks one of its bonds on a bare surface (the etchant: HBr)", "what_changes": "the surface and its site", "here": "bare Cu(100)"}], "method": {"slab": "The slab was cut from the bulk crystal, with 4 atomic layers. The lowest 2 are held at the bulk's places. For this record DFT relaxed all but the 32 held atoms of the slab's 64 (Cu₆₄), in a periodic cell of 10.07 by 10.07 Å at 90° (1.01 nm²) that is 22.5 Å high.", "dft": "Plane-wave PAW DFT, with a cutoff of 510 eV (around which the plane waves fade out), a 4×4 mesh of k-points shifted from Γ by 0.5 and 0.5 of a step, Gaussian smearing of 0.2 eV and a dipole correction. Each gas is one molecule in a box, at the same cutoff. Structures were converged on r²SCAN+rVV10's own forces, to 0.03 eV/Å unless a doubt says otherwise, by our optimiser, in which a learned potential only chooses the next point. Each energy is then a single point with a search for lower electronic states, magnetic ones included. The values in rev-vdW-DF2 and RPBE are such single points on r²SCAN+rVV10's structures, and not those methods' own minima or saddles. RPBE has no dispersion term, so can put a state that dispersion binds, as it does a large adsorbed molecule, far too high.", "search": "Paths were searched with the potential PET-MAD (PET-MAD-S 1.6, learned from r²SCAN without spin), with D3(BJ) added. From 2 choices of reacting atoms it relaxed 80 poses with the bonds half made, tried to climb from 7 of them to saddles, and drove the bonds from 10 other starts, and found 10 paths, repeats included. One of the lowest paths was then tried in DFT. A lower path, or another reaction altogether, may exist. Any barrier between the gas and the path's start wasn't searched for in DFT. Beside those counts, a second search from 27 new starts, with another learned potential, offered DFT two further paths. The lowest product was sought from poses of the whole gas, and then by 405 relaxations in another learned potential, with the fragments set down at random sites or as in like cases' products. DFT relaxed 4 of the forms that those searches gave. The times that are listed leave out those searches' runs on the potentials.", "zero_point_terms": "They are harmonic, from the vibrations of 4 atoms at and around the reacting bonds, with all the others held."}, "known_errors": ["This sort of step hasn't been checked against measurements. Where 17 saddles from the same search were set against experiments, mostly for small molecules on silicon and metals, r²SCAN+rVV10's energy from the gas was off by 0.38 eV on average (70% of their mean size), and too low in 16. In a related check of 14 measured bonds of H, O, Cl and I atoms to metals, r²SCAN+rVV10 overbound by a mean 12% (28% in the four with a halogen), where RPBE erred by 5%.", "In a random 44 steps with a whole barrier, a harder search from another seed moved that by a mean 0.04 eV (3%), and lowered no highest saddle by over 0.05 eV, but in two it found only a barrier 0.3 or 0.5 eV (5 or 48%) higher. Of eight with a partial or stray path, it lowered one by 1.05 eV (75% of those barriers' mean). Of 11 with no barrier, it gave a saddle in one. ", "Energies are electronic ones, extrapolated to no smearing, with no zero-point, thermal or entropy terms and no spin–orbit coupling. They hold for this slab and coverage, and the slab's size wasn't varied for this case."], "reacting_bonds": {"mechanism_searched": "One H–Br bond parts. The halves were drawn towards open atoms of the surface, but are free to end anywhere, or to part further.", "site_and_mechanism": "with Br drawn to Cu and H to Cu", "bonds_to_break": ["Br65–H66"], "pairs_that_the_search_drew_together": ["Cu49–Br65", "Cu50–H66"]}, "outcome": "No barrier was found along this path. DFT followed it downhill to the reacted state. It starts 0.22 eV below the reactants apart, with the gas's nearest atom 3.1 Å from one of the surface's. The lowest product found is Br (on 4 Cu) + H (on 4 Cu).", "values": [{"quantity": "barrier from the path's start to its end", "definition": "No saddle was found, in r²SCAN+rVV10. The other methods didn't test that.", "eV": {"r²SCAN+rVV10": 0.0}}, {"quantity": "reaction energy", "definition": "The energy of the path's end less that of the reactants apart. It's negative where the step releases energy. The product is the minimum in which this path ends, and may not be the lowest.", "eV": {"r²SCAN+rVV10": -2.15, "rev-vdW-DF2": -1.69, "RPBE": -1.08}, "agreement": "The slab's 2 methods with dispersion agree on the sign, and span 0.46 eV, or 21% of r²SCAN+rVV10's value. RPBE, without dispersion, has the same sign as r²SCAN+rVV10.", "zero_point_term_to_add_eV": {"r²SCAN+rVV10": 0.01}}, {"quantity": "reaction energy to the lowest product found", "definition": "The energy of the same bond's splitting, to the lowest product of a separate search over sites and conformers, which a learned potential proposed and DFT relaxed. No path to that product was calculated. This case's series take this value. In it Br65 is bonded to Cu61, Cu49, Cu62 and Cu50; H66 is bonded to Cu55, Cu50, Cu54 and Cu51.", "eV": {"r²SCAN+rVV10": -2.22, "rev-vdW-DF2": -1.75, "RPBE": -1.17}, "agreement": "The slab's 2 methods with dispersion agree on the sign, and span 0.47 eV, or 21% of r²SCAN+rVV10's value. RPBE, without dispersion, has the same sign as r²SCAN+rVV10."}], "states": {"about": "All of these are r²SCAN+rVV10's, unless a key names another method. An atom's number is its place in the cell, and a bonded neighbour is any atom within about 1.3 times the sum of the covalent radii, which at a saddle can be a mere contact. Energies count from the surface before the step, with any arriving gas far away. Stiff vibrations are the harmonic ones above 1300 cm⁻¹, of the atoms around the reacting bonds alone. Where a molecule has no bound empty level, its LUMO is a state of its box. A d band's centre is taken from 10 eV below the Fermi level to 5 eV above. The dipole is the whole cell's, and is positive where its positive end is on top.", "in_order": [{"state": "the surface before the step", "is": "a minimum", "bonded_neighbours_Å": {"Cu49": "8 Cu at 2.49 to 2.52", "Cu50": "8 Cu at 2.49 to 2.52"}, "bader_charges_e": {"Cu49": -0.02, "Cu50": -0.02}, "work_function_eV": 4.66, "d_band_centres_from_the_fermi_level_eV": {"Cu49": -2.52, "Cu50": -2.52}, "dipole_e_Å": 0.01}, {"state": "the arriving gas", "is": "a molecule of HBr", "lengths_Å": {"Br65–H66": 1.42}, "stiff_vibrations_per_cm": [2637], "bonded_neighbours_Å": {"Br65": "H66 1.42", "H66": "Br65 1.42"}, "bader_charges_e": {"Br65": -0.13, "H66": 0.13}, "homo_lumo_gap_eV": {"r²SCAN+rVV10": 6.8}}, {"state": "the path's start", "is": "no minimum, but the point from which DFT's free relaxation began, as the potential's search placed it", "energy_eV": -0.22, "lengths_Å": {"Br65–H66": 1.43, "Cu49–Br65": 4.11, "Cu50–H66": 3.17}}, {"state": "the path's end", "is": "a minimum", "energy_eV": -2.15, "lengths_Å": {"Br65–H66": 3.9, "Cu49–Br65": 2.57, "Cu50–H66": 3.05}, "bonded_neighbours_Å": {"Cu49": "8 Cu at 2.46 to 2.60, Br65 2.57", "Cu50": "8 Cu at 2.46 to 2.60, Br65 2.57", "Br65": "Cu54 2.57, Cu53 2.57, Cu50 2.57, Cu49 2.57", "H66": "Cu62 1.64, Cu61 1.64"}, "bader_charges_e": {"Cu49": 0.12, "Cu50": 0.12, "Br65": -0.47, "H66": -0.29, "sum over the atoms from the gas": -0.75}, "work_function_eV": 4.71, "dipole_e_Å": -0.04, "other_bonds_since_the_reactants": "Cu50–Br65, Cu53–Br65, Cu54–Br65, Cu61–H66 and Cu62–H66 formed"}]}, "structures": {"about": "Positions in Å of the reacting groups and the atoms that hold them, with the vacuum along +z. The minima and saddles are r²SCAN+rVV10's. The slab is periodic in its plane, so two bonded atoms may be printed a cell apart.", "the path's start": "Cu49 5.03 5.04 11.33; Cu50 5.03 7.55 11.33; Cu53 7.55 5.03 11.32; Cu54 7.55 7.55 11.32; Cu61 2.52 5.04 11.32; Cu62 2.52 7.55 11.32; Br65 5.20 6.37 15.21; H66 4.31 6.20 14.11", "the path's end": "Cu49 5.02 5.00 11.37; Cu50 5.02 7.59 11.37; Cu53 7.58 5.00 11.36; Cu54 7.59 7.59 11.36; Cu61 2.50 5.06 11.37; Cu62 2.50 7.53 11.37; Br65 6.31 6.29 13.17; H66 2.48 6.29 12.44"}, "run_times": ["search for the step's paths with the learned potential PET-MAD and D3(BJ) (66 atoms): 304 s on 16 vCPUs (AMD EPYC).", "starts for a second search with the learned potential PET-MAD and D3(BJ) (66 atoms): 153 s on 8 vCPUs (AMD EPYC).", "searches for saddles and their ends with a learned potential, and not DFT (66 atoms): 17 s on one shared H100.", "single points on a second search's paths with the learned potential PET-MAD and D3(BJ) (66 atoms): 39 s on 4 vCPUs (AMD EPYC).", "r²SCAN+rVV10 relaxation, with the learned potential PET-MAD choosing the steps, 5 runs (64 to 66 atoms): 106 to 276 s each on 16 vCPUs (AMD EPYC, AMD EPYC 9755, Intel Xeon 6975P-C).", "r²SCAN+rVV10 single point, with a search for lower electronic states, 7 runs (64 to 66 atoms): 591 to 897 s each on 16 vCPUs (AMD EPYC, AMD EPYC 9755, Intel Xeon, Intel Xeon 6975P-C).", "r²SCAN+rVV10 relaxation of a molecule in the DFT code, with the learned potential PET-MAD choosing the steps (2 atoms): 11 s on 8 vCPUs (AMD EPYC).", "r²SCAN+rVV10 single point of a molecule in the DFT code, with a search for lower electronic states (2 atoms): 13 s on 8 vCPUs (AMD EPYC).", "r²SCAN+rVV10 search for saddles and their ends in the DFT code, with the learned potential PET-MAD choosing the steps (66 atoms): 804 s on 16 vCPUs (AMD EPYC).", "rev-vdW-DF2 single point, with a search for lower electronic states, 3 runs (64 to 66 atoms): 392 to 447 s each on 16 vCPUs (AMD EPYC, Intel Xeon, Intel Xeon 6975P-C).", "RPBE single point, with a search for lower electronic states, 3 runs (64 to 66 atoms): 477 to 598 s each on 16 vCPUs (AMD EPYC, AMD EPYC 9755, Intel Xeon).", "rev-vdW-DF2 single point of a molecule in the DFT code, with a search for lower electronic states (2 atoms): 11 s on 8 vCPUs (AMD EPYC).", "RPBE single point of a molecule in the DFT code, with a search for lower electronic states (2 atoms): 6 s on 8 vCPUs (AMD EPYC).", "r²SCAN+rVV10 force constants by finite differences in the DFT code, 2 runs (64 to 66 atoms): 731 to 1,036 s each on 16 vCPUs (AMD EPYC, Intel Xeon).", "r²SCAN+rVV10 force constants by finite differences in the DFT code (2 atoms): 19 s on 8 vCPUs (AMD EPYC)."]}